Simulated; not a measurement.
{"formula": "CaAl2SiO6", "space_group": "Cc", "property": "point defect", "of": {"defect": "Si on Al's site", "site": ["Al", "4a", 0.2972, 0.402, 0.9695]}, "method": {"name": "HSE06 supercell at one k-point, with the atoms held where r²SCAN left them after a search in PBEsol, and corrected for its size", "program": "VASP 6.6.1, with our DFT code for the band gap and the permittivities, and pydefect 0.10.1 for the correction"}, "notes": ["Charges from +1 to −1 were calculated, in a supercell of 80 atoms whose images lie 9.6 Å apart. There, at one mean-value k-point, away from Γ, VASP relaxed twelve defect structures with PBEsol, and then, with r²SCAN, the best at each charge that the defect held. A relaxation stops, often at its first step in the second functional, once it is predicted to gain under 4 meV more in the first or 8 meV in the second, and that gain is counted. One that runs out of steps may have up to 50 meV left. The size correction (after Kumagai and Oba) uses a static permittivity of 8.5 to 9.5 by axis. Of two sites it is on the one that is lowest at a charge of +1, by 1.64 eV in PBEsol. Its other charges were started only there, and on another site its levels may differ.", "Only the nearest neighbours are listed, so longer bonds may be left out.", "The remaining notes are on the crystal's structure and ground state.", "The gap in r²SCAN is typically 20 to 30% too narrow, by our tests."], "caution": "Some of these results are doubtful; see the notes after them.", "values": {"host_band_gap_eV": 6.64, "stable_charges": null, "transition_levels": [{"charges": "+1/-1", "above_valence_band_eV": null, "below_conduction_band_eV": null}]}, "structure": {"cell": {"a": 9.631, "b": 8.631, "c": 5.268, "beta": 105.91}, "sites": [["Ca", "4a", 0, 0.1866, 0], ["Al", "4a", 0.0081, 0.4107, 0.5208], ["Al", "4a", 0.2972, 0.402, 0.9695], ["Si", "4a", 0.2223, 0.0963, 0.5418], ["O", "4a", 0.1065, 0.4266, 0.8833], ["O", "4a", 0.1402, 0.2576, 0.4626], ["O", "4a", 0.1626, 0.0111, 0.7714], ["O", "4a", 0.3737, 0.4742, 0.7329], ["O", "4a", 0.3719, 0.2226, 0.0802], ["O", "4a", 0.3973, 0.0898, 0.634]], "relaxed_in": "r²SCAN", "starting_structure": "a calculated one from the Materials Project"}, "ground_state": {"method": "r²SCAN", "program": "our DFT code", "energy_above_hull_meV_per_atom": 56, "magnetic_order": "none"}, "notes_on_the_results": {"notes": ["VASP then ran HSE06 on three of the defect's structures and on the perfect cell, with the atoms held. Those are the states that were stable in r²SCAN or might become so, and the hybrid hasn't tested any other charge. The valence-band top is the perfect cell's highest level, moved by r²SCAN's step from its k-point to the true top, and the gap of 6.6 eV is HSE06's by our DFT code.", "As the Fermi level rises through the gap, the defect's charge seems to go from +1 to −1. (+1/−1) isn't settled: at a charge of 0, the study in r²SCAN, with self-interaction taken out, traps its electron, and the hybrid binds it less than that study does, and by under 0.6 eV if at all, on a structure from that study. Whatever that state's energy, the charges +1 and −1 cross 5.67 eV above the valence-band top and 0.97 eV below the conduction-band bottom, so the donor level is at least that deep. The charge of −1 may not be stable at all, since the state at a charge of 0 may lie lower.", "Counting from the valence-band top, the study from r²SCAN's energies, in the same gap, has (+1/0) at 5.54 eV; (0/−1) unsettled at 5.87 eV. That study's energy at a charge of 0 isn't plain r²SCAN's, whose self-interaction tends to spread a carrier. The trapped electron's energy is taken from its orbital, as calculated in the same structure without that carrier. Not all of that study's levels are settled.", "At a charge of +1, it has 4 O at 1.62 to 1.67 Å, where Al had 4 O at 1.73 to 1.78 Å. At a charge of −1, it has 4 O at 1.69 to 1.78 Å, where Al had 4 O at 1.73 to 1.78 Å, and lies 0.3 Å off the site, and one Si atom has moved 0.8 Å towards the defect's site.", "With self-interaction taken out, the study in r²SCAN traps an electron 1.10 eV from the conduction-band bottom, at a charge of 0. Methods can differ by half an eV or more on such a carrier, even on one structure.", "These further numbers aren't settled. A state at a charge of 0 isn't counted, since a carrier is bound less than in r²SCAN with its self-interaction taken out. If it is counted, then by HSE06's own states, at +1, 0 and −1, the metastable (+1/0) lies 0.27 eV below the conduction-band bottom.", "HSE06 often makes so wide a gap too narrow, by a few tenths of an eV or, in the widest, by over 2 eV, so levels may lie further from one edge or both than is given, and one just inside the true gap may be missed.", "The remaining notes are on the crystal's structure and ground state.", "Another structure of this formula, one from the Materials Project in space group C2, lies 36 meV per atom below the crystal."], "on_the_method": {"known_error": "This sort of defect wasn't checked systematically, but donors' levels deeper than 0.1 eV were 0.3 eV from measured ones on average, and anion vacancies' 0.5 eV."}}, "run_times": {"this_property": ["Our DFT code, r²SCAN single point (20 atoms, 45 k-points): 17 s on 4 vCPUs (Intel Xeon).", "Our DFT code, HSE06 single point with band energies (20 atoms, 30 k-points, bands at 1 k-point): 30 s on 16 vCPUs (AMD EPYC).", "Our DFT code, r²SCAN single point with band energies (20 atoms, 90 k-points, bands at 4 k-points): 17 s on 4 vCPUs (Intel Xeon).", "Our DFT code, r²SCAN DFPT Γ-point phonons, permittivity and Born charges with their ground state (20 atoms, 45 k-points, further k-points of its own for the field's response): 30 s on 16 vCPUs (AMD EPYC).", "pydefect, finite-size charge corrections, 20 runs: 1 to 3 s each on 4 vCPUs, summing to 40 s.", "Its runs, timed or not, include those on the perfect crystal, and the semilocal search for the defect's structures."]}}